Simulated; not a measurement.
{"formula": "CaSn(PO4)2", "space_group": "P-3", "property": "orbital make-up of the electronic states", "method": {"name": "r²SCAN, with Löwdin's projections of the states", "program": "our DFT code", "known_error": "In our tests on 61 crystals, our DFT code and VASP agreed within 0.05 eV on a centre and 1 point on a share nine times in ten, but another choice of orbitals often changes a share by 10 to 60% of itself, and typically moves a centre by 0.1 eV, or by 0.3 for an early metal's d and 0.7 for a metal's p."}, "notes": ["Our DFT code projects the states on free atoms' orbitals, made orthogonal by Löwdin's method, and our own script averages over energy, so counts and shares are approximate.", "A shell's centre is the mean energy of the middle 80% of its filled states, over all its element's atoms, and its marks are the means around their 10% and 90% points. Its count includes its share of the bonds, so a formally empty shell has one too.", "What a shell has below the lowest energy that is counted, as in the 2s bands of N, O and F, is left out, so its count can be short.", "Energies are from the valence-band top, and states are counted down to −12 eV, or −17 for Sn 5s. A shell may have gaps between its marks, so its centre is a mean and needn't be a level. Weight in a distant band can pull a mark far out, and the centre too.", "The shares of the highest filled and the lowest empty state are means over any states that are degenerate with them. Those within 0.3 eV can differ, since a flatter band nearby can outweigh that state.", "The empty d shell of Ca is projected on for the shares, and not for the counts.", "The d shell of Ca is wide enough to take in part of the neighbours' states, so its weight in the filled states can be too high.", "These states are calculated without spin–orbit coupling, which would split Sn 5p.", "The remaining notes are on the crystal's structure and ground state.", "The gap in r²SCAN is typically 20 to 30% too narrow, by our tests."], "caution": "Some of these results are doubtful; see the notes after them.", "values": {"filled_shells": {"Sn 5s": {"electrons_per_atom": 0.6, "centre_eV": -8.43, "lower_mark_eV": -9.8, "upper_mark_eV": -3.3}, "Sn 5p": {"electrons_per_atom": 0.9, "centre_eV": -6.01, "lower_mark_eV": -8.3, "upper_mark_eV": -2.5}, "P 3p": {"electrons_per_atom": 1.1, "centre_eV": -5.05, "lower_mark_eV": -7.3, "upper_mark_eV": -2.6}, "O 2p": {"electrons_per_atom": 5.1, "centre_eV": -2.78, "lower_mark_eV": -6.7, "upper_mark_eV": -0.5}}, "shares_within_0.3_eV_of_the_valence_band_top_percent": {"O 2p": 95, "Ca 3d": 1, "P 3p": 1, "the rest": 2}, "shares_within_0.3_eV_of_the_conduction_band_bottom_percent": {"Sn 5s": 41, "O 2p": 17, "the rest": 41}, "shares_of_the_highest_filled_state_percent": {"O 2p": 98, "P 3p": 1, "the rest": 2}, "shares_of_the_lowest_empty_state_percent": {"Sn 5s": 38, "O 2p": 14, "the rest": 47}}, "structure": {"cell": {"a": 4.864, "c": 7.129}, "sites": [["Ca", "1a", 0, 0, 0], ["Sn", "1b", 0, 0, 0.5], ["P", "2d", "1/3", "2/3", 0.2448], ["O", "2d", "1/3", "2/3", 0.0342], ["O", "6g", 0.0607, 0.3452, 0.3171]], "relaxed_in": "r²SCAN", "starting_structure": "a calculated one from the Alexandria database"}, "ground_state": {"method": "r²SCAN", "program": "our DFT code", "energy_above_hull_meV_per_atom": 64, "magnetic_order": "none"}, "notes_on_the_results": {"notes": ["The rest of the states lies in shells that aren't named, such as most elements' outer s, or in no orbital, as between the atoms. At the conduction-band bottom it is so large that the named shells are a poor description. Most metals' empty p shells aren't projected on, so their neighbours' counts and shares take in part of that weight.", "The remaining notes are on the crystal's structure and ground state.", "Another structure of this formula, one built by analogy with a form of SrSnP₂O₈, in space group C2/c, lies 63 meV per atom below the crystal."]}, "run_times": {"this_property": ["Our DFT code, r²SCAN single point with density of states, 2 runs (12 atoms, 144 k-points, 1,352-point k-mesh for the density of states): 8 to 12 s each on 16 vCPUs (AMD EPYC).", "Of these, the runs added for the analysis of the shells (methods run: r²SCAN) used 2.1 vCPU-minutes.", "Of these, the runs added for the analysis of the band edges (methods run: r²SCAN) used 3.2 vCPU-minutes.", "A calculation may also rest on runs that weren't added for it."]}}